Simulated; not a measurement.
{"formula": "SrWO4", "space_group": "I4_1/a", "property": "barrier to an ion's migration", "of": {"ion": "Sr", "charge": 2, "mechanism": "vacancy", "path": "the easiest"}, "method": {"name": "r²SCAN in a supercell, on paths from nudged elastic bands in the learned potential PET-MAD", "program": "The DFT code, with UPET 0.3.1 and ASE 3.30 for the paths", "known_error": "For doubly charged ions in crystals without moments we have compared only four barriers with measurements, which plain r²SCAN missed by 0.1 to 0.3 eV, three of them too low."}, "notes": ["The barrier is the least energy, above the lowest form of one isolated vacancy, at which the hops that were found join into an endless path. The energy to make the vacancy, its binding to other defects, and zero-point motion are left out.", "The supercell has 96 atoms and repeats every 10.9 Å, with the crystal's lattice held. The vacancy is made by removing Sr²⁺, against a uniform background charge, so no polaron goes with it.", "The potential's own values and the size corrections come from structures that the learned potential PET-MAD relaxed and DFT didn't. The potential was trained on r²SCAN, and has no notion of charge.", "Each energy has its own size correction, for the strain between the defect and its periodic copies, which the potential finds in a cell of 192 atoms. By a sum over point charges, the charge's interaction with its copies makes the barrier too high by about 0.6 eV divided by the static permittivity, which wasn't calculated.", "Fixed settings of the search for hops, unless a run says otherwise: BFGS relaxes the defect's forms to 0.015 eV/Å or for 150 steps, whichever comes first. A band starts with 5 to 9 images between its ends, and has springs of 1 eV/Å² and the improved tangent. FIRE moves it to 0.3 eV/Å or for 25 steps, and then, with its top image climbing and looser limits for the others, to 0.04 eV/Å or for 80 steps. A band that passes a resting place is split there. A top image that hasn't settled is then moved on its own, by BFGS. A hop is given up if its ends relax to other places, if over 0.12 eV/Å is left on its top image, or if an atom jumps over 2.2 Å between images. In a larger cell BFGS relaxes each form and saddle to 0.01 eV/Å or for 110 steps, with a saddle kept from moving along its band. Any band still running 120 minutes into the search is stopped, and so is any relaxation at 180 minutes.", "Fixed settings of DFT's correction of a hop: it takes up to 10 quasi-Newton steps, which start from the potential's force constants and move no atom over 0.2 Å. They end once the next is predicted to change the energy by under 0.02 eV, or 0.06 after the last that is allowed, and that change is added. A saddle whose first forces reach 0.15 eV/Å (rms) is also tested by a step off it, if any step is left.", "The values leave out spin–orbit coupling.", "The remaining notes are on the crystal's structure and ground state.", "In a wide-gap oxide of Ti, V, Nb, Ta, Mo or W, the gap in r²SCAN is typically 0 to 15% below the measured edge of absorption, by our tests."], "caution": "Some of these results are doubtful; see the notes after them.", "structure": {"origin_choice": 2, "cell": {"a": 5.431, "c": 11.93}, "sites": [["Sr", "4a", 0, 0.25, 0.125], ["W", "4b", 0, 0.25, 0.625], ["O", "16f", 0.1411, 0.015, 0.7076]], "relaxed_in": "r²SCAN", "starting_structure": "a calculated one from the Materials Project"}, "values": {"barrier_eV": 1.82, "path_crosses_the_crystal": "in all three directions", "hops_calculated_in_DFT": [{"between": "two Sr sites", "length_Å": 4.03, "direction": "along ⟨201⟩", "saddle_above_the_lowest_form_eV": 1.82}], "neighbours_of_the_moving_ion": {"at_the_limiting_saddle": "4 O at 2.26 to 2.56 Å", "nearest_other_atom_there": "O at 3.13 Å", "nearest_O_there_had_they_not_moved": "1.62 to 2.63 Å", "nearest_O_when_it_is_on_its_lattice_site": "8 at 2.58 to 2.62 Å"}, "size_correction_in_the_barrier_eV": -0.1, "by_the_learned_potential_alone": {"barrier_eV": 1.74, "energies_along_the_limiting_hop_without_size_correction_eV": [0.0, 0.31, 0.89, 1.47, 1.84, 1.44, 0.84, 0.29, 0.01], "limiting_hop_bows_by_Å": 0.2}}, "ground_state": {"method": "r²SCAN", "program": "dft", "energy_above_hull_meV_per_atom": 0, "magnetic_order": "none"}, "notes_on_the_results": {"notes": ["On the potential's vacancy and saddle, r²SCAN found forces of 0.07 eV/Å (rms). Relaxing them in r²SCAN moved atoms by up to 0.08 Å. That took 1 step for the vacancy and 1 step for the saddle.", "In the supercell the potential has 1.84 eV for the saddle that limits its own easiest path, and on the same structures, with no atom moved, a second potential, PET-OMat, has 1.85 eV.", "The search follows a limited number of forms and hops, and can miss a lower path. Of 2 candidate hops, 1 was followed to a saddle."]}, "run_times": {"this_property": ["The learned potential PET-MAD, relaxations and nudged elastic bands for a vacancy's hops (95 atoms, at least 1 path, minima and saddles relaxed again with 191 atoms): 3.7 min on 16 vCPUs (Intel Xeon).", "The learned potential PET-MAD, finite-difference Hessian to precondition DFT's steps, 2 runs (95 atoms): 99 s to 1.7 min each on 4 vCPUs (Intel Xeon).", "r²SCAN single point, 4 runs (95 atoms, 1 k-point, charged cell): 32 to 37 s each on 4 vCPUs (AMD EPYC), summing to 2.3 min.", "Together these used 81 vCPU-minutes."]}}